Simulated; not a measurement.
{"material": "amorphous Si₃₂As₂₄Se₄₄", "family": "infrared chalcogenide glasses", "design": {"base": "Se", "second": "Si", "second_percent": 32, "third": "As", "third_percent": 24, "fourth": null, "fourth_percent": 0}, "nominal_atomic_percent": {"As": 24.0, "Se": 44.0, "Si": 32.0}, "method": "One cell of this glass, which learned potentials quenched from the melt and DFT then relaxed. One cell's values scatter about the glass's. The melts were cooled under a load, which was chosen to bring six trial glasses near their measured densities. So fast a quench leaves more disorder than a real glass has, and the composition may really crystallise or unmix. VASP then calculated the cells in r²SCAN+rVV10 at one k-point, without spin. A cell counts as relaxed if no force is over 0.15 eV/Å. A learned potential proposes how the ions follow a strain or a field, and directions in which it slides are pinned. That can leave one cell's modulus a fifth too high. The moduli are Voigt's averages, an upper bound. Neighbours are counted within 0.4 Å of the sum of their covalent radii but not across four-membered rings, and their means are over the atoms. The mean bond length averages each kind of bond's median. The formation energy is from the elements' crystals and molecules, whose runs had their own cutoff and k-meshes, with no correction. The electrons' responses are plain r²SCAN's. The spectrum is of independent electrons on a finer mesh, with the empty bands raised by HSE06's shift. Tauc's line is fitted where α is 100,000 to 400,000 per cm. The index is at 1550 nm, from that spectrum alone. The index leaves out the defects' absorption, below the Tauc gap or under 0.25 eV in r²SCAN. A nearly gapless cell's index can be a fifth from the others'.", "check_against_measurements": {"summary": "Against measurements on chalcogenide films and glasses, this method's mean error, and its root-mean-square error in a change, were: density 3% low and 4% (32 cases, and 1 with no value); Young's modulus 14% low and 20% (32 cases); index 7% high and 11% (18 cases); dielectric constant κ 4% high and 24% (8 cases, and 2 with no value); Tauc gap 22% low and 29% (27 cases). Over amorphous materials of all sorts, they were 1% high and 2% for 50 bond lengths, and 1% high and 13% for 53 coordination numbers. Between like materials the Tauc gap did no better than predicting no change. There were too few cases to judge dielectric constant κ. No formation energy or thermal conductivity was compared.", "properties": {"density": {"bar": "met", "least_change_taken_as_resolved": "10%"}, "Young's modulus": {"bar": "missed, with an error in a change of 20%, against a bar of 13% and 44% for predicting no change", "least_change_taken_as_resolved": "22%"}, "refractive index": {"bar": "missed, with an error in a change of 11%, against a bar of 3.5% and 22% for predicting no change", "least_change_taken_as_resolved": "13%"}, "mean bond length": {"bar": "missed, with an error in a change of 2.7% among films, against a bar of 2% and 22% for predicting no change", "least_change_taken_as_resolved": "4%"}, "mean coordination number": {"bar": "missed, with an error in a change of 13% (15% among films), against a bar of 10% and 69% for predicting no change", "least_change_taken_as_resolved": "17%"}}, "failed": {"Tauc gap, between like materials": "an error in a change of 29%, against a bar of 9% and 24% for predicting no change"}}, "atoms_in_the_cell": {"As": 24, "Se": 44, "Si": 32}, "density_g_per_cm3": 3.74, "youngs_modulus_gpa": 27.257, "mean_coordination": 2.86, "mean_bond_length_angstrom": 2.349, "formation_energy_ev_per_atom": -0.221, "bulk_modulus_gpa": 20.135, "shear_modulus_gpa": 10.694, "failures": [], "structure_from_the_learned_potential": {"cubic_cell_side_angstrom": 13.947, "positions_angstrom": {"As": [[6.98, 7.315, 6.033], [0.554, 2.456, 2.444], [9.079, 13.787, 10.344], [6.397, 13.71, 4.403], [6.439, 12.338, 12.819], [7.315, 5.194, 4.702], [10.205, 2.789, 10.582], [8.837, 12.494, 12.387], [8.873, 0.087, 3.983], [8.935, 8.678, 6.51], [5.978, 9.844, 4.376], [8.065, 4.064, 10.565], [10.562, 6.82, 6.298], [12.975, 5.466, 2.137], [3.877, 3.097, 3.8], [5.589, 6.247, 3.261], [3.269, 13.383, 5.563], [9.82, 6.217, 8.644], [6.695, 0.035, 10.062], [6.656, 12.535, 6.563], [8.105, 4.464, 8.118], [3.996, 6.443, 10.426], [6.368, 7.019, 10.199], [4.468, 10.153, 11.507]], "Se": [[1.284, 7.818, 8.367], [0.242, 9.301, 11.551], [12.27, 0.066, 8.706], [11.643, 3.278, 6.942], [4.297, 4.772, 0.082], [8.908, 1.41, 7.33], [0.858, 4.613, 13.003], [3.229, 1.201, 0.067], [9.543, 4.992, 3.626], [6.865, 1.963, 13.159], [12.309, 8.359, 6.895], [0.592, 1.751, 11.081], [1.601, 2.528, 7.47], [10.368, 11.784, 6.807], [7.528, 10.631, 9.227], [3.259, 8.098, 11.935], [1.229, 9.401, 1.167], [4.504, 9.377, 7.806], [4.3, 5.55, 7.159], [11.582, 9.577, 13.864], [13.535, 1.217, 0.62], [7.775, 11.868, 1.541], [6.935, 2.947, 2.281], [11.267, 5.911, 12.577], [3.988, 11.897, 1.922], [12.664, 12.724, 12.32], [5.269, 8.721, 0.709], [8.788, 8.392, 2.535], [0.537, 5.3, 5.607], [13.749, 11.384, 6.202], [13.423, 4.98, 9.403], [4.327, 2.804, 10.881], [5.272, 2.218, 7.118], [10.887, 10.064, 10.121], [11.888, 0.568, 4.786], [10.424, 2.75, 0.717], [1.404, 5.902, 2.36], [11.428, 11.269, 3.158], [1.395, 12.517, 9.414], [7.957, 5.644, 0.217], [8.222, 8.849, 12.505], [0.634, 12.679, 2.902], [1.6, 8.717, 4.813], [12.35, 7.663, 2.986]], "Si": [[0.117, 0.688, 4.012], [8.87, 10.525, 11.1], [13.464, 2.752, 12.847], [12.274, 10.483, 11.883], [6.308, 9.996, 13.026], [11.224, 3.614, 12.641], [6.518, 8.343, 2.59], [6.785, 0.634, 7.769], [13.763, 3.993, 7.365], [4.693, 2.697, 13.143], [8.867, 13.366, 6.237], [2.838, 1.642, 2.328], [11.901, 12.246, 5.19], [1.255, 0.675, 6.11], [13.63, 8.529, 13.642], [9.164, 11.721, 3.433], [11.265, 4.338, 8.956], [0.144, 13.182, 7.595], [6.553, 2.226, 10.91], [6.129, 4.924, 1.397], [5.752, 9.274, 9.716], [8.83, 4.099, 1.638], [0.662, 7.982, 2.867], [3.511, 7.373, 8.318], [5.997, 11.776, 2.994], [4.574, 1.362, 5.096], [13.656, 13.664, 10.481], [6.416, 6.122, 7.981], [0.383, 7.442, 6.315], [2.783, 13.386, 3.208], [13.224, 6.127, 13.786], [8.381, 9.712, 4.39]]}}, "structure_relaxed_by_dft": {"cubic_cell_side_angstrom": 13.994, "positions_angstrom": {"As": [[6.985, 7.378, 6.05], [0.62, 2.474, 2.475], [9.16, 13.822, 10.454], [6.444, 13.742, 4.457], [6.486, 12.386, 12.845], [7.326, 5.226, 4.68], [10.208, 2.822, 10.607], [8.876, 12.506, 12.476], [8.875, 0.081, 4.058], [8.976, 8.69, 6.524], [6.04, 9.897, 4.382], [8.057, 4.061, 10.538], [10.565, 6.802, 6.298], [12.958, 5.463, 2.135], [3.907, 3.135, 3.868], [5.594, 6.326, 3.279], [3.29, 13.474, 5.673], [9.814, 6.217, 8.657], [6.772, 0.025, 10.144], [6.651, 12.576, 6.622], [8.133, 4.447, 8.064], [3.989, 6.411, 10.397], [6.371, 7.011, 10.213], [4.432, 10.105, 11.502]], "Se": [[1.305, 7.803, 8.323], [0.187, 9.261, 11.546], [12.29, 0.029, 8.717], [11.692, 3.295, 6.988], [4.282, 4.774, 0.097], [9.042, 1.265, 7.504], [0.786, 4.641, 13.035], [3.394, 1.14, 0.192], [9.581, 5.081, 3.613], [6.957, 2.044, 13.23], [12.331, 8.34, 6.904], [0.498, 1.789, 11.112], [1.631, 2.582, 7.484], [10.446, 11.786, 6.795], [7.527, 10.643, 9.222], [3.305, 8.022, 12.005], [1.195, 9.416, 1.121], [4.537, 9.395, 7.794], [4.335, 5.565, 7.139], [11.595, 9.586, 13.871], [13.623, 1.232, 0.638], [7.825, 11.981, 1.552], [6.944, 3.023, 2.308], [11.265, 5.919, 12.556], [3.995, 11.879, 2.031], [12.723, 12.723, 12.329], [5.302, 8.731, 0.683], [8.823, 8.474, 2.507], [0.54, 5.295, 5.593], [13.816, 11.43, 6.245], [13.454, 5.064, 9.401], [4.345, 2.719, 10.983], [5.38, 2.248, 7.194], [10.875, 10.083, 10.131], [11.968, 0.572, 4.76], [10.475, 2.841, 0.75], [1.352, 5.928, 2.322], [11.462, 11.317, 3.163], [1.414, 12.642, 9.42], [7.943, 5.732, 0.242], [8.217, 8.899, 12.497], [0.685, 12.754, 2.948], [1.564, 8.742, 4.783], [12.361, 7.688, 2.981]], "Si": [[0.155, 0.723, 4.037], [8.86, 10.588, 11.104], [13.452, 2.762, 12.913], [12.282, 10.482, 11.882], [6.286, 10.033, 13.02], [11.222, 3.629, 12.683], [6.546, 8.41, 2.574], [6.849, 0.626, 7.838], [13.811, 4.032, 7.378], [4.749, 2.696, 13.247], [8.89, 13.344, 6.29], [2.904, 1.636, 2.419], [11.984, 12.299, 5.188], [1.279, 0.731, 6.144], [13.635, 8.52, 13.658], [9.203, 11.77, 3.47], [11.308, 4.368, 8.993], [0.144, 13.267, 7.6], [6.585, 2.209, 10.989], [6.109, 4.992, 1.418], [5.759, 9.261, 9.722], [8.834, 4.17, 1.646], [0.62, 8.012, 2.839], [3.531, 7.385, 8.291], [6.054, 11.829, 3.014], [4.606, 1.411, 5.175], [13.675, 13.718, 10.499], [6.461, 6.147, 7.984], [0.359, 7.446, 6.284], [2.842, 13.425, 3.299], [13.193, 6.139, 13.831], [8.442, 9.755, 4.404]]}}, "run_times": ["melt and quench on a learned NEP in LAMMPS, and an anneal on PET-MAD-S 1.6, 6 runs (100 atoms): 840 to 1,189 s each on 4 vCPUs (AMD EPYC, Intel Xeon).", "r²SCAN+rVV10 relaxation in VASP, 6 runs (100 atoms): 295 to 723 s each on 16 vCPUs (AMD EPYC, Intel Xeon).", "r²SCAN response to a field in VASP, 4 runs (100 atoms): 866 to 1,746 s each on 16 vCPUs (AMD EPYC, Intel Xeon).", "r²SCAN+rVV10 force constants in VASP, 4 runs (100 atoms): 417 to 764 s each on 16 vCPUs (AMD EPYC).", "r²SCAN+rVV10 elastic constants in VASP, 6 runs (100 atoms): 913 to 2,140 s each on 16 vCPUs (AMD EPYC).", "HSE06 levels in VASP, 4 runs (100 atoms): 165 to 197 s each on 16 vCPUs (AMD EPYC, Intel Xeon).", "r²SCAN optical spectrum in VASP, 4 runs (100 atoms): 309 to 499 s each on 16 vCPUs (AMD EPYC, Intel Xeon)."]}